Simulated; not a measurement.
{"formula": "MgZr3As4", "space_group": "Cmmm", "property": "electric field gradients and quadrupole couplings", "method": {"name": "r²SCAN", "program": "dft", "known_error": "In our tests on 74 crystals, 83 quadrupole couplings of various elements lay typically 10% from the measured ones, and within 25% four times in five, though small ones can be far off."}, "notes": ["The gradients are for atoms at rest. Vzz is the tensor's principal value of largest size. A coupling is the size of eQVzz/h, for the isotope's tabulated quadrupole moment Q (Stone, IAEA, INDC(NDS)-0833, 2021). A site's number counts its element's sites in the structure's order."], "caution": "Some of these results are doubtful; see the notes after them.", "structure": {"cell": {"a": 7.749, "b": 10.96, "c": 3.853}, "sites": [["Mg", "2a", 0, 0, 0], ["Zr", "2b", 0.5, 0, 0], ["Zr", "4f", 0.25, 0.25, 0.5], ["As", "4h", 0.2478, 0, 0.5], ["As", "4i", 0, 0.2491, 0]], "relaxed_in": "r²SCAN", "starting_structure": "a calculated one from the Alexandria database"}, "values": {"sites": {"Mg": {"Vzz_1e21_V_per_m2": 0.25, "asymmetry": 0.8, "isotope": "25Mg", "quadrupole_coupling_size_MHz": 1.19, "highest_NQR_line_MHz": 0.325}, "Zr1": {"Vzz_1e21_V_per_m2": 0.81, "asymmetry": 0.48, "isotope": "91Zr", "quadrupole_coupling_size_MHz": 3.45, "highest_NQR_line_MHz": 0.994}, "Zr2": {"Vzz_1e21_V_per_m2": -1.34, "asymmetry": 0.78, "isotope": "91Zr", "quadrupole_coupling_size_MHz": 5.72, "highest_NQR_line_MHz": 1.57}, "As1": {"Vzz_1e21_V_per_m2": -1.12, "asymmetry": 0.31, "Vzz_axis": "along b (towards a neighbouring Zr)", "isotope": "75As", "quadrupole_coupling_size_MHz": 8.45, "highest_NQR_line_MHz": 4.29}, "As2": {"Vzz_1e21_V_per_m2": 1.04, "asymmetry": 0.51, "Vzz_axis": "along b (along its bonds to Mg and Zr)", "isotope": "75As", "quadrupole_coupling_size_MHz": 7.81, "highest_NQR_line_MHz": 4.07}}}, "ground_state": {"method": "r²SCAN", "program": "dft", "energy_above_hull_meV_per_atom": 33, "magnetic_order": "none"}, "notes_on_the_results": {"notes": ["At As1, a coarser mesh of k-points changes the gradient by 5%.", "By Löwdin's projections, As1's p orbital along the axis of Vzz holds 1.37 electrons, and the two across it 1.43 each on average; As2's p orbital along the axis of Vzz holds 1.39 electrons, and the two across it 1.34 each on average. These counts move charge from anions to cations, so they compare only between sites with like neighbours, and to about 0.03 electron. In our tests an imbalance of under 0.2 electron followed the gradient poorly.", "At Mg, Zr1 and Zr2, a coarser mesh of k-points may change the gradient by up to a quarter, or by 0.04 × 10²¹ V/m² where it is small.", "Where the asymmetry is near 1, Vzz's sign and axis say little."]}, "run_times": {"this_property": ["r²SCAN single point with electric field gradients, 2 runs (8 atoms): 15 s (1,152 k-points) and 19 s (2,448 k-points) on 16 vCPUs (AMD EPYC).", "r²SCAN single point (8 atoms, 600 k-points): 36 s on 4 vCPUs (AMD EPYC).", "Together these used 11 vCPU-minutes."]}}